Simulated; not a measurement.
{"formula": "C30H30CoN4O10", "space_group": "P-1", "property": "band gap", "method": {"name": "HSE06, without phonons or spin–orbit coupling", "program": "dft", "known_error": "In our tests on 44 magnetic insulators of 3d metals, HSE06 missed the measured gap, mostly an edge of absorption, by 0.7 eV on average, and was usually too wide."}, "notes": ["The least direct gap is taken within one spin.", "Excitations within a partly filled d shell can absorb light far below this gap.", "Coordinates of k are in the reciprocal axes of the conventional cell.", "The remaining notes are on the crystal's structure and ground state.", "r²SCAN+rVV10 can choose the wrong magnetic order, or give one to a crystal that really has none."], "caution": "The crystal's structure or ground state is in some doubt; see the notes after the results.", "values": {"band_gap_eV": 2.68, "gap_type": "indirect", "valence_top_at": "zone-boundary point k = (0, 0.5, 0.5)", "conduction_bottom_at": "zone-boundary point k = (0, 0.5, 0)", "least_direct_gap_eV": 2.73, "least_direct_gap_at": "zone-boundary point k = (0, 0.5, 0.5)"}, "structure": {"cell": {"a": 8.076, "b": 9.095, "c": 9.536, "alpha": 85.56, "beta": 81.01, "gamma": 85.16}, "sites": [["N", "2i", 0.2318, 0.1496, 0.7723], ["N", "2i", 0.2309, 0.5315, 0.01], ["H", "2i", 0.0155, 0.6492, 0.4614], ["H", "2i", 0.1273, 0.121, 0.4481], ["H", "2i", 0.1728, 0.4742, 0.6166], ["H", "2i", 0.1543, 0.8814, 0.3468], ["H", "2i", 0.1709, 0.6293, 0.0458], ["H", "2i", 0.2774, 0.4118, 0.8311], ["H", "2i", 0.2625, 0.5914, 0.2665], ["H", "2i", 0.2867, 0.8561, 0.1801], ["H", "2i", 0.3265, 0.9955, 0.2884], ["H", "2i", 0.284, 0.8292, 0.6272], ["H", "2i", 0.4425, 0.9523, 0.611], ["H", "2i", 0.3998, 0.2644, 0.9571], ["H", "2i", 0.4127, 0.4338, 0.4362], ["H", "2i", 0.4497, 0.8878, 0.874], ["H", "2i", 0.4622, 0.8066, 0.4945], ["Co", "1a", 0, 0, 0], ["C", "2i", 0.0249, 0.6738, 0.5689], ["C", "2i", 0.0476, 0.159, 0.243], ["C", "2i", 0.0446, 0.7462, 0.8482], ["C", "2i", 0.057, 0.1937, 0.3793], ["C", "2i", 0.1118, 0.5778, 0.6539], ["C", "2i", 0.1225, 0.6112, 0.7947], ["C", "2i", 0.215, 0.5106, 0.8782], ["C", "2i", 0.2289, 0.9362, 0.2554], ["C", "2i", 0.3209, 0.439, 0.1011], ["C", "2i", 0.3269, 0.4866, 0.2356], ["C", "2i", 0.4023, 0.3038, 0.0611], ["C", "2i", 0.4115, 0.3977, 0.3306], ["C", "2i", 0.42, 0.8367, 0.6035], ["C", "2i", 0.4869, 0.2173, 0.1568], ["C", "2i", 0.4918, 0.2613, 0.2935], ["O", "2i", 0.0548, 0.7835, 0.9752], ["O", "2i", 0.1064, 0.1983, 0.7192], ["O", "2i", 0.123, 0.0362, 0.1791], ["O", "2i", 0.2211, 0.0431, 0.869], ["O", "2i", 0.3713, 0.2014, 0.7356]], "relaxed_in": "r²SCAN+rVV10", "starting_structure": "a measured one from the Crystallography Open Database"}, "ground_state": {"method": "r²SCAN+rVV10", "program": "dft", "energy_above_hull_meV_per_atom": 310, "band_gap_eV": 1.36, "magnetic_order": "ferromagnetic", "kind_of_order_is_decided_in_this_method": false}, "notes_on_the_results": {"notes": ["Both edges belong to the minority spin.", "The remaining notes are on the crystal's structure and ground state.", "Its volume ends 6% smaller than in the measured structure from which it began. The calculation leaves out thermal and zero-point expansion.", "The magnetic order is undecided, since the lowest states are too close to rank with confidence. The spins lie 8.1 Å or more apart and hardly couple, so they would be paramagnetic at all but the lowest temperatures."]}, "run_times": {"this_property": ["HSE06 single point with band energies (75 atoms, 12 k-points, bands at 6 k-points, spin-polarised): 2.6 min on 32 vCPUs (Intel Xeon)."]}}